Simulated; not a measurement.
{"formula": "LaCuSn", "space_group": "F-43m", "property": "Mössbauer parameters", "of": {"nucleus": "119Sn"}, "method": {"name": "r²SCAN", "program": "dft", "known_error": "In our tests its isomer shifts missed 27 measured ones by 0.12 mm/s on average, and its splittings were typically a quarter off, and too large for tin(II)."}, "notes": ["The parameters are for atoms at rest. Velocities are for the γ ray of 23.87 keV.", "The isomer shift is against CaSnO₃ or SnO₂, from the density at the nucleus by a straight line that is fitted to the measured shifts of 27 sites. How well it ranks similar crystals hasn't been tested.", "The values leave out spin–orbit coupling."], "caution": "The crystal's structure or ground state is in some doubt; see the notes after the results.", "values": {"sites": {"Sn": {"isomer_shift_mm_per_s": 1.86, "quadrupole_splitting_mm_per_s": 0}}}, "structure": {"cell": {"a": 6.731}, "sites": [["La", "4a", 0, 0, 0], ["Cu", "4c", 0.25, 0.25, 0.25], ["Sn", "4b", 0.5, 0.5, 0.5]], "relaxed_in": "r²SCAN", "starting_structure": "a calculated one from the Open Quantum Materials Database"}, "ground_state": {"method": "r²SCAN", "program": "dft", "energy_above_hull_meV_per_atom": 10, "magnetic_order": "none"}, "notes_on_the_results": {"notes": ["By Löwdin's projections, Sn's valence shell holds 1.42 s and 3.16 p electrons. These counts move charge from anions to cations, so they compare only between sites with like neighbours, and to about 0.03 electron. In a few test crystals an s electron was worth about +3.6 mm/s of shift, and a p electron −0.4.", "The remaining notes are on the crystal's structure and ground state.", "The crystal lies 10 meV per atom above another structure of this formula, one from the Materials Project in space group P6_3/mmc.", "The ground state's bands, in r²SCAN, touch or overlap only slightly, and that functional can close a real gap."]}, "run_times": {"this_property": ["r²SCAN single point with electric field gradients, 2 runs (3 atoms): 22 s (17×17×17 k-mesh) and 48 s (24×24×24 k-mesh) on 4 vCPUs (Intel Xeon).", "r²SCAN single point (3 atoms, 14×14×14 k-mesh): 17 s on 4 vCPUs (Intel Xeon).", "Together these used 5.8 vCPU-minutes."]}}